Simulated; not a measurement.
{"material": "amorphous Ge₀.₇Si₀.₃O₂ on Ge₇Sn", "family": "amorphous insulators on silicon, germanium and other cubic channels", "design": {"channel": "Ge7Sn", "host": "Ge", "guest": "Si", "share": 0.3, "nitrogen": 0}, "what": "one cell of amorphous Ge₀.₇Si₀.₃O₂", "formula": "Ge26O74Si11", "method": "Quenched from the melt with the learned potential PET-MAD, which also gave the vibrations, and relaxed with its cell in r²SCAN (our DFT code). The gap with vibrations is from one snapshot, so its difference from the gap at rest is noisy. A gap is at Γ. It passes over one filled level for every 20 anions, and up to as many empty ones that are spread over fewer than ten atoms. The optical permittivity is from r²SCAN in VASP.", "check_against_measurements": {"summary": "This method failed its check, against internal photoemission from one group on 12 channels and photoemission from seven groups on silicon. Between channels, a change in the insulator's conduction edge over the channel's valence edge was 0.68 eV off (root mean square), where 0.5 was allowed and predicting no change gives 0.70. A change of insulator was 0.69 eV off for electrons, against 0.64, and 0.87 for holes, against 0.92. Without silica, both were about twice as far off as predicting no change. Against internal photoemission, the conduction edges of insulators other than silica lay 0.5 eV too low on silicon, on average, and 0.5 eV too high on germanium. Barriers for holes were 0.7 eV too high on average, and Al₂O₃'s and HfO₂'s on silicon 0.9 to 2.3 eV too high. Nine of the alloy channels weren't compared, SiGe among them. The channel's gap, which the barrier for electrons subtracts, is unchecked, as are the density, the permittivity and the bonds.", "properties": {}}, "caveats": ["By our own rule, a cell is partly crystallised if its cations' strongest Bragg peak is over half a perfect crystal's. Glassy ones have 0.15 to 0.4 of it, and some lie between.", "The hybrid's gaps of these glasses can miss those of real films by about 2 eV either way. Silica's is 9.9 eV against a measured 8.9 (Afanas'ev and Stesmans, 2000)."], "quench_ps": 13.8, "partly_crystallised": false, "density_g_cm3": 3.213, "optical_permittivity_zz": 2.407, "gap_ev": {"r2scan": 4.226, "hse06": 5.45, "dielectric_dependent_pbe0": 8.016, "dielectric_dependent_pbe0_with_vibrations": 7.416}, "cations": {"Ge": {"anions_around": 4.038, "median_bond_angstrom": 1.746}, "Si": {"anions_around": 4.0, "median_bond_angstrom": 1.625}}, "largest_force_left_ev_angstrom": 0.025, "structure_from_learned_potential": {"lattice_angstrom": [[12.125, 0.0, 0.0], [0.0, 12.125, 0.0], [0.0, 0.0, 12.125]], "sites_fractional": [["O", 0.2886, 0.5065, 0.5216], ["Ge", 0.4469, 0.2569, 0.4761], ["O", 0.0141, 0.2851, 0.1825], ["O", 0.4005, 0.7564, 0.2986], ["Ge", 0.6303, 0.8583, 0.0838], ["O", 0.2809, 0.0058, 0.9982], ["Ge", 0.3642, 0.789, 0.5987], ["O", 0.4501, 0.3764, 0.2284], ["O", 0.0287, 0.7886, 0.4855], ["Ge", 0.2667, 0.1428, 0.7462], ["O", 0.6784, 0.3904, 0.2601], ["O", 0.1021, 0.565, 0.7778], ["O", 0.1021, 0.199, 0.375], ["Si", 0.3652, 0.2737, 0.2351], ["O", 0.8686, 0.7037, 0.7097], ["O", 0.2209, 0.0098, 0.7787], ["O", 0.6251, 0.0303, 0.7755], ["Si", 0.5905, 0.8008, 0.4989], ["Ge", 0.9435, 0.8986, 0.5019], ["O", 0.1675, 0.6503, 0.3954], ["O", 0.2307, 0.8012, 0.883], ["Ge", 0.292, 0.9307, 0.8761], ["Ge", 0.4232, 0.6234, 0.2524], ["O", 0.0206, 0.1727, 0.7734], ["Si", 0.8067, 0.1206, 0.2538], ["O", 0.2726, 0.9117, 0.2076], ["O", 0.7338, 0.8266, 0.1807], ["O", 0.8297, 0.6335, 0.0302], ["Ge", 0.0998, 0.7826, 0.944], ["Ge", 0.4792, 0.2464, 0.0244], ["O", 0.1018, 0.3799, 0.6591], ["O", 0.6251, 0.8059, 0.3702], ["O", 0.1313, 0.0878, 0.1508], ["O", 0.4035, 0.341, 0.9458], ["O", 0.3845, 0.3108, 0.5936], ["Si", 0.8779, 0.4187, 0.8435], ["O", 0.5799, 0.9276, 0.5405], ["Si", 0.9229, 0.1751, 0.8642], ["O", 0.687, 0.744, 0.5732], ["Ge", 0.4942, 0.0613, 0.8283], ["O", 0.6254, 0.542, 0.0332], ["Ge", 0.1188, 0.3061, 0.2802], ["Ge", 0.4093, 0.8899, 0.2462], ["O", 0.5217, 0.1331, 0.9482], ["O", 0.9818, 0.4391, 0.9278], ["O", 0.434, 0.9323, 0.8526], ["O", 0.7537, 0.2115, 0.1737], ["Si", 0.2914, 0.3648, 0.8762], ["Ge", 0.7294, 0.9845, 0.8623], ["O", 0.8565, 0.1757, 0.3658], ["O", 0.4073, 0.1912, 0.138], ["O", 0.4979, 0.1314, 0.5207], ["O", 0.2089, 0.4393, 0.9518], ["Ge", 0.9801, 0.1536, 0.4352], ["O", 0.5994, 0.3103, 0.0636], ["O", 0.4572, 0.6011, 0.901], ["O", 0.0933, 0.6472, 0.9903], ["O", 0.0002, 0.825, 0.8447], ["O", 0.9617, 0.2223, 0.5595], ["O", 0.7699, 0.4846, 0.8802], ["O", 0.5118, 0.914, 0.1475], ["O", 0.3559, 0.9326, 0.5735], ["O", 0.0105, 0.0152, 0.4574], ["Ge", 0.7265, 0.7264, 0.7083], ["O", 0.7172, 0.0265, 0.2888], ["O", 0.8455, 0.0653, 0.8503], ["Ge", 0.5537, 0.425, 0.3158], ["Ge", 0.0975, 0.5233, 0.9162], ["Ge", 0.0666, 0.2403, 0.6551], ["O", 0.5837, 0.7528, 0.9998], ["O", 0.4396, 0.6284, 0.1106], ["O", 0.4714, 0.7397, 0.5123], ["O", 0.5368, 0.5675, 0.3239], ["O", 0.1927, 0.1747, 0.6266], ["O", 0.3127, 0.5347, 0.2782], ["Ge", 0.1202, 0.6891, 0.5239], ["Si", 0.9096, 0.8275, 0.7506], ["Ge", 0.2253, 0.5202, 0.3898], ["Si", 0.7591, 0.527, 0.0104], ["O", 0.9259, 0.9093, 0.6469], ["O", 0.981, 0.1688, 0.9831], ["O", 0.6923, 0.957, 0.9967], ["O", 0.8319, 0.8689, 0.4165], ["O", 0.6307, 0.6586, 0.7829], ["O", 0.4765, 0.5335, 0.6593], ["O", 0.3644, 0.2273, 0.3614], ["O", 0.2368, 0.2459, 0.8436], ["O", 0.0901, 0.8753, 0.0544], ["O", 0.2404, 0.3073, 0.2056], ["Ge", 0.4871, 0.6316, 0.765], ["Ge", 0.0066, 0.1531, 0.1214], ["Ge", 0.1922, 0.9675, 0.1039], ["Si", 0.7048, 0.3319, 0.1421], ["O", 0.789, 0.4122, 0.0796], ["O", 0.9083, 0.0672, 0.184], ["O", 0.7766, 0.8571, 0.7933], ["O", 0.4158, 0.7513, 0.7284], ["O", 0.4359, 0.9823, 0.3536], ["O", 0.23, 0.7378, 0.604], ["Ge", 0.3625, 0.4473, 0.6312], ["Ge", 0.4612, 0.9964, 0.4938], ["O", 0.5438, 0.3588, 0.4438], ["O", 0.8525, 0.2866, 0.8447], ["Ge", 0.7328, 0.8846, 0.3129], ["O", 0.9149, 0.4612, 0.7204], ["Si", 0.5296, 0.6298, 0.012], ["Si", 0.0385, 0.4965, 0.6813], ["O", 0.1203, 0.426, 0.3612], ["O", 0.311, 0.4377, 0.7648], ["O", 0.0446, 0.5775, 0.5758], ["O", 0.4117, 0.1361, 0.7372]]}, "structure_after_r2scan": {"lattice_angstrom": [[12.195, -0.289, -0.503], [-0.289, 11.983, 0.448], [-0.503, 0.448, 12.003]], "sites_fractional": [["O", 0.2334, 0.4673, 0.523], ["Ge", 0.4589, 0.2633, 0.4851], ["O", 0.027, 0.2789, 0.1489], ["O", 0.4297, 0.7592, 0.293], ["Ge", 0.6219, 0.857, 0.0907], ["O", 0.2739, 0.0028, 0.9968], ["Ge", 0.3728, 0.786, 0.5843], ["O", 0.4612, 0.386, 0.2282], ["O", 0.074, 0.8218, 0.5052], ["Ge", 0.2596, 0.1464, 0.7552], ["O", 0.6941, 0.3893, 0.2631], ["O", 0.084, 0.58, 0.7794], ["O", 0.1225, 0.1952, 0.355], ["Si", 0.377, 0.2776, 0.2361], ["O", 0.8684, 0.6933, 0.7435], ["O", 0.2171, 0.005, 0.77], ["O", 0.6151, 0.0365, 0.7878], ["Si", 0.6089, 0.8045, 0.5367], ["Ge", 0.9648, 0.906, 0.5118], ["O", 0.1421, 0.6449, 0.3798], ["O", 0.2282, 0.7921, 0.8945], ["Ge", 0.2874, 0.9263, 0.8803], ["Ge", 0.4393, 0.6221, 0.2629], ["O", 0.9963, 0.1658, 0.7379], ["Si", 0.8189, 0.1209, 0.2327], ["O", 0.2891, 0.9234, 0.223], ["O", 0.7153, 0.8112, 0.2024], ["O", 0.7709, 0.6494, 0.9283], ["Ge", 0.1013, 0.7719, 0.9549], ["Ge", 0.4803, 0.2442, 0.0335], ["O", 0.0778, 0.3944, 0.6877], ["O", 0.6595, 0.8138, 0.4151], ["O", 0.13, 0.0724, 0.1483], ["O", 0.3913, 0.3384, 0.96], ["O", 0.405, 0.3257, 0.5918], ["Si", 0.8593, 0.4119, 0.832], ["O", 0.5898, 0.9332, 0.565], ["Si", 0.922, 0.168, 0.8426], ["O", 0.6854, 0.7447, 0.6346], ["Ge", 0.492, 0.0659, 0.843], ["O", 0.6006, 0.5384, 0.0147], ["Ge", 0.1328, 0.3054, 0.2518], ["Ge", 0.4289, 0.9005, 0.2476], ["O", 0.5237, 0.135, 0.9639], ["O", 0.9602, 0.4415, 0.925], ["O", 0.4291, 0.9334, 0.8705], ["O", 0.771, 0.2287, 0.1609], ["Si", 0.2757, 0.3518, 0.8837], ["Ge", 0.7265, 0.9745, 0.8641], ["O", 0.8816, 0.1638, 0.346], ["O", 0.4215, 0.1888, 0.1558], ["O", 0.4987, 0.1324, 0.5388], ["O", 0.1931, 0.4253, 0.9457], ["Ge", 0.005, 0.1645, 0.4259], ["O", 0.6003, 0.32, 0.0653], ["O", 0.4188, 0.6093, 0.9032], ["O", 0.0888, 0.6304, 0.9992], ["O", 0.0023, 0.8352, 0.8581], ["O", 0.9902, 0.2689, 0.5159], ["O", 0.7415, 0.4509, 0.8637], ["O", 0.5125, 0.9266, 0.1364], ["O", 0.3563, 0.9281, 0.5417], ["O", 0.0251, 0.0394, 0.5043], ["Ge", 0.7283, 0.6948, 0.7792], ["O", 0.7273, 0.0247, 0.2706], ["O", 0.8436, 0.0561, 0.8463], ["Ge", 0.5756, 0.4249, 0.3171], ["Ge", 0.0857, 0.5165, 0.9155], ["Ge", 0.0624, 0.2598, 0.6458], ["O", 0.5656, 0.7515, 0.0097], ["O", 0.4303, 0.6112, 0.1186], ["O", 0.4852, 0.7446, 0.5167], ["O", 0.5644, 0.569, 0.3223], ["O", 0.193, 0.2083, 0.6335], ["O", 0.3369, 0.538, 0.3245], ["Ge", 0.1209, 0.6889, 0.5112], ["Si", 0.9038, 0.8223, 0.7619], ["Ge", 0.2115, 0.5208, 0.3823], ["Si", 0.722, 0.5262, 0.9699], ["O", 0.918, 0.8959, 0.6463], ["O", 0.0035, 0.1628, 0.9551], ["O", 0.698, 0.9479, 0.0024], ["O", 0.8767, 0.8802, 0.3936], ["O", 0.6029, 0.6216, 0.7947], ["O", 0.4297, 0.5533, 0.6538], ["O", 0.3707, 0.2344, 0.3669], ["O", 0.2237, 0.2259, 0.863], ["O", 0.1053, 0.8484, 0.0737], ["O", 0.2546, 0.3086, 0.1874], ["Ge", 0.4621, 0.6342, 0.7683], ["Ge", 0.0138, 0.1447, 0.0987], ["Ge", 0.1978, 0.96, 0.1093], ["Si", 0.7122, 0.347, 0.1409], ["O", 0.7802, 0.448, 0.0751], ["O", 0.9029, 0.0683, 0.1542], ["O", 0.7778, 0.8519, 0.8093], ["O", 0.4191, 0.7687, 0.7261], ["O", 0.4799, 0.9899, 0.3499], ["O", 0.253, 0.701, 0.579], ["Ge", 0.3387, 0.4403, 0.6286], ["Ge", 0.4768, 0.9986, 0.4943], ["O", 0.5708, 0.35, 0.4468], ["O", 0.8488, 0.2771, 0.8282], ["Ge", 0.745, 0.8846, 0.3237], ["O", 0.8907, 0.4723, 0.7113], ["Si", 0.505, 0.6268, 0.0129], ["Si", 0.0155, 0.5117, 0.6816], ["O", 0.1196, 0.4332, 0.3076], ["O", 0.2967, 0.4126, 0.7623], ["O", 0.0255, 0.5912, 0.5682], ["O", 0.4039, 0.149, 0.7533]]}, "run_times": ["r²SCAN and HSE06 on the channel's crystal in our DFT code (8 atoms): 55 s on 16 vCPUs (Intel Xeon).", "melt, quench and vibrations of the glass with PET-MAD, 6 runs (111 atoms): 1,515 to 1,641 s each on 4 vCPUs (AMD EPYC).", "r²SCAN relaxation of the glass in our DFT code, 6 runs (111 atoms): 100 to 684 s each on 16 vCPUs (AMD EPYC).", "levels of the glass in our DFT code, once with HSE06 and twice with dielectric-dependent PBE0, 6 runs (111 atoms): 326 to 715 s each on 16 vCPUs (AMD EPYC, Intel Xeon).", "melt and quench of the insulator on the channel with PET-MAD, 10 runs (254 atoms): 689 to 1,844 s each on 16 vCPUs (AMD EPYC, Intel Xeon).", "r²SCAN relaxation of the stack in our DFT code, 10 runs (254 atoms): 304 to 1,324 s each on 16 vCPUs (AMD EPYC, Intel Xeon)."]}